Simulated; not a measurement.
{"title": "On fluorinated wurtzite ZnO(10-10), with 11.9 F per nm², one Zn atom takes 2 HCOO in exchange for the surface's halide", "sort": "ligand exchange", "process": "A model of a step in thermal atomic layer etching. Materials and reagents are varied systematically, so this pair needn't be a known or workable etch.", "surface": "fluorinated wurtzite ZnO(10-10), with 11.9 F per nm². The reacting atom is one of the top Zn atoms, chosen for its bonds to F. It starts with 4 F and 1 O as neighbours, of which no F is terminal.", "notation": "Each energy is that of its equation's right side less the left, so it's negative where energy is released. What isn't in square brackets is a gas.", "series": [{"series": "On fluorides and fluorinated surfaces, a metal atom takes 2 HCOO in exchange for the surface's halide", "what_changes": "the surface", "here": "fluorinated wurtzite ZnO(10-10), with 11.9 F per nm²"}, {"series": "On fluorinated wurtzite ZnO(10-10), with 11.9 F per nm², one Zn atom takes 2 of an anionic ligand in exchange for the surface's halide", "what_changes": "the ligand", "here": "HCOO"}, {"series": "On fluorinated wurtzite ZnO(10-10), with 11.9 F per nm², one Zn atom takes one HCOO after another", "what_changes": "their number", "here": 2}, {"series": "On fluorides and fluorinated surfaces, a metal atom takes as many HCOO as its valence", "what_changes": "the surface", "here": "fluorinated wurtzite ZnO(10-10), with 11.9 F per nm²"}], "method": {"slab": "The slab was cut from the bulk crystal, with 4 bilayers, of which the lowest 2 are held. Some of the top layer's O were each exchanged for two F, at places that were sought with the learned potential PET-MAD and ranked in r²SCAN+rVV10. That layer is an oxyfluoride, with about a quarter of the F below the surface. Its back has the same ending, which is held too. For this record DFT relaxed all but the 72 held atoms of the slab's 144 (Zn₆₄O₄₈F₃₂), in a periodic cell of 12.23 by 12.23 Å at 116° (1.34 nm²) that is 32.5 Å high.", "dft": "Plane-wave PAW DFT in our DFT code, with a cutoff of 570 eV (around which the plane waves fade out), the Γ point alone, Gaussian smearing of 0.02 eV and a dipole correction. Each gas is one molecule in a box, at the same cutoff. Structures were converged on r²SCAN+rVV10's own forces, to 0.03 eV/Å unless a doubt says otherwise, by our optimiser, in which a learned potential only chooses the next point. Each energy is then a single point with a search for lower electronic states, magnetic ones included. The values in HSE06-D3(BJ), rev-vdW-DF2, RPBE and ωB97M-V are such single points on r²SCAN+rVV10's structures, and not those methods' own minima or saddles. RPBE has no dispersion term, so can put a state that dispersion binds, as it does a large adsorbed molecule, far too high.", "search": "Each changed surface was searched with the potential PET-MAD-S 1.6, learned from r²SCAN without spin, with D3(BJ) added, in 144 to 624 relaxations from random starts, short hot dynamics, ligands placed anew and hops of anions. Only forms in which every ligand is whole and bonded to the reacting atom, and no other metal atom has moved by over 1.6 Å, were counted. Those counts include a deeper search, from new starts and with more moves of anions, for the surface with 2 HCOO on its Zn atom and 2 F fewer and the surface without its Zn atom and 2 F. For the surface with 2 HCOO on its Zn atom and 2 F fewer, DFT also relaxed a form that was found from another start. The vacancy was also searched without the limit on moves, which gained 0.1 eV at most. More starts were then made from these states' forms and their relatives' (with other ligands, or more or fewer, on this slab or a like one), and most were first relaxed and ranked with a second learned potential. Such a start led DFT to the given form of [the surface with 1 HCOO on its Zn atom and 1 F fewer] and [the surface with 2 HCOO on its Zn atom and 2 F fewer]. This record's counts and times leave out that ranking, and the starts that weren't kept. Molecules' shapes and spins were searched with the learned potential OrbMol-v2. DFT relaxed the lowest one or few of each, and its own lowest is given. A lower form may exist."}, "known_errors": ["This sort missed our check against the temperatures at which chlorosilanes and TiCl₄ begin to etch fluoride powders, which tests only an order. Over 17 cases, the energy of an atom's whole removal from one flat face in r²SCAN+rVV10 put 28 of 38 like pairs (74%) in the measured order, where the mark was 75% and chance gives 50%. Those cases rest on seven slabs, and no other ligand or sort of surface was tested.", "A search with twice the effort and another seed led DFT to a form of one of the changed surfaces over 0.1 eV lower in 11 of 46 repeated cases (by up to 1.33 eV). Those repeats were made without any deeper search. On halides, slabs with 1.5 to 2.1 times the atoms changed 12 cases' energies by 0.076 eV on average (2.1% of their mean size), and by at most 0.22. VASP, on the same structures and where it found the same total moments, changed 26 cases' energies by 0.035 eV on average (1.3% of their mean size), and by at most 0.18. A finer k-mesh changed 24 cases' energies by 0.007 eV on average (0.2% of their mean size), and by at most 0.08.", "With two or more ligands on the atom, one search alone can miss a far lower form. ", "Molecules and crystals passed our check of the changes between like cases, against measured or tabulated enthalpies, which include the vibrations that these energies lack. r²SCAN+rVV10's mean errors, with their shares of the enthalpies' mean size, were 0.17 eV (5%) for 19 sublimations of halides, 0.10 eV (9%) for 13 gaseous dimers and adducts, 0.31 eV (33%) for 9 gas reactions that each exchange two to four F for Cl (half of it from InF₃ alone) and 0.33 eV (35%) for 4 reactions that form gaseous acetylacetonates. In the first two groups its values mostly lie above the enthalpies. On r²SCAN+rVV10's structures the four shares were 4, 8, 50 and 52% in HSE06-D3(BJ); 11, 10, 39 and 46% in rev-vdW-DF2; 43, 42, 41 and 53% in RPBE; 4, 5, 35 and 24% in ωB97M-V.", "Energies are electronic ones, extrapolated to no smearing, with no zero-point, thermal or entropy terms and no spin–orbit coupling. They hold for this slab and coverage, and the slab's size wasn't varied for this case.", "These are differences between minima. No barrier was calculated, nor any decomposition of the ligands, and each gas is the one written molecule, though some would condense or form larger ones."], "values": [{"quantity": "energy to take up the last ligand from its acid", "definition": "[the surface with 1 HCOO on its Zn atom and 1 F fewer] + HCOOH → [the surface with 2 HCOO on its Zn atom and 2 F fewer] + HF", "eV": {"r²SCAN+rVV10": -0.56, "HSE06-D3(BJ)": -0.45, "rev-vdW-DF2": -0.35, "RPBE": 0.19, "ωB97M-V": -0.55}, "agreement": "The 4 methods with dispersion agree on the sign, and span 0.21 eV, or 38% of r²SCAN+rVV10's value. RPBE, without dispersion, has the opposite sign to r²SCAN+rVV10."}, {"quantity": "energy for the atom to leave with its ligands", "definition": "[the surface with 2 HCOO on its Zn atom and 2 F fewer] → [the surface without its Zn atom and 2 F] + Zn(HCOO)₂", "eV": {"r²SCAN+rVV10": 3.49, "HSE06-D3(BJ)": 3.14, "rev-vdW-DF2": 2.71, "RPBE": 1.04, "ωB97M-V": 3.41}, "agreement": "The 4 methods with dispersion agree on the sign, and span 0.78 eV, or 22% of r²SCAN+rVV10's value. RPBE, without dispersion, has the same sign as r²SCAN+rVV10."}, {"quantity": "energy for the atom to leave as its plain halide", "definition": "[the starting surface] → [the surface without its Zn atom and 2 F] + ZnF₂", "eV": {"r²SCAN+rVV10": 2.76, "HSE06-D3(BJ)": 2.6, "rev-vdW-DF2": 2.21, "RPBE": 1.41, "ωB97M-V": 2.68}, "agreement": "The 4 methods with dispersion agree on the sign, and span 0.55 eV, or 20% of r²SCAN+rVV10's value. RPBE, without dispersion, has the same sign as r²SCAN+rVV10."}, {"quantity": "energy of the whole removal from this site", "definition": "[the starting surface] + 2 HCOOH → [the surface without its Zn atom and 2 F] + Zn(HCOO)₂ + 2 HF", "eV": {"r²SCAN+rVV10": 2.24, "HSE06-D3(BJ)": 2.08, "rev-vdW-DF2": 1.87, "RPBE": 1.24, "ωB97M-V": 2.17}, "agreement": "The 4 methods with dispersion agree on the sign, and span 0.37 eV, or 17% of r²SCAN+rVV10's value. RPBE, without dispersion, has the same sign as r²SCAN+rVV10."}], "notes": ["With 1 HCOO, 1 of the surface's own O has changed site. That state's energy includes this, on which the methods can differ much.", "With 1 HCOO, the Zn atom has moved 4.7 Å from its site, and is already partly removed.", "With 2 HCOO, 1 of the surface's own O has changed site. That state's energy includes this, on which the methods can differ much.", "With 2 HCOO, the Zn atom has moved 4.3 Å from its site, and is already partly removed.", "Around the vacancy, 1 of the surface's own O has changed site. That state's energy includes this, on which the methods can differ much."], "states": {"about": "All of these are r²SCAN+rVV10's, unless a key names another method. An atom's number is its place in the cell, and a bonded neighbour is any atom within about 1.3 times the sum of the covalent radii. A slab's gap and edges are those of the whole thin slab at its k-points, surface states and underside included, so they aren't the material's own. Where a molecule has no bound empty level, its LUMO is a state of its box. The dipole is the whole cell's, and is positive where its positive end is on top. Numbers differ from state to state. Positions are those of the reacting atom, its ligands and their bonded neighbours, or of the atoms around a vacancy, with the vacuum along +z.", "each": [{"state": "the starting surface", "formula": "Zn₆₄O₄₈F₃₂", "bonded_neighbours_Å": {"Zn131": "F139 1.92, F144 1.94, F122 2.08, F107 2.23, O117 2.01"}, "bonds_that_tie_it_to_the_surface_Å": {"Zn131": [1.92, 1.94, 2.01, 2.08, 2.23]}, "bader_charges_e": {"Zn131": 1.46}, "gap_eV": {"r²SCAN+rVV10": 1.79, "HSE06-D3(BJ)": 3.08}, "band_edges_from_the_vacuum_eV": {"r²SCAN+rVV10": {"highest_filled": -7.93, "lowest_empty": -6.14}, "HSE06-D3(BJ)": {"highest_filled": -8.88, "lowest_empty": -5.8}}, "dipole_e_Å": -0.04, "positions_Å": "F107 -1.09 4.79 15.83; O117 0.61 7.13 16.27; F122 1.87 4.48 16.88; Zn131 0.19 5.58 17.47; F139 -0.90 4.21 18.26; F144 0.99 6.71 18.82"}, {"state": "the surface with 1 HCOO on its Zn atom and 1 F fewer", "formula": "Zn₆₄CHO₅₀F₃₁", "other_starts_relaxed_by_dft_lie_higher_by_eV": [0.42, 0.47, 0.55, 0.55], "bonded_neighbours_Å": {"Zn131": "F138 1.90, F143 1.96, O146 1.93, O126 1.98"}, "bonds_that_tie_it_to_the_surface_Å": {"Zn131": [1.9, 1.96, 1.98]}, "ligands'_bonds_to_metal_atoms_Å": ["HCOO: O144–Zn129 2.16, O144–Zn134 2.14, O146–Zn131 1.93"], "rise_from_its_starting_place_Å": 1.37, "bader_charges_e": {"Zn131": 1.43, "O144": -1.27, "O146": -1.22, "sum over the ligands": -0.67}, "gap_eV": {"r²SCAN+rVV10": 1.69, "HSE06-D3(BJ)": 2.96}, "dipole_e_Å": 0.64}, {"state": "the surface with 2 HCOO on its Zn atom and 2 F fewer", "formula": "Zn₆₄C₂H₂O₅₂F₃₀", "other_starts_relaxed_by_dft_lie_higher_by_eV": [0.11, 0.35, 0.41, 0.51, 0.8, 0.86, 0.86, 0.86], "bonded_neighbours_Å": {"Zn131": "O149 1.94, O145 1.95, O126 1.96, F142 1.94"}, "bonds_that_tie_it_to_the_surface_Å": {"Zn131": [1.94, 1.96]}, "ligands'_bonds_to_metal_atoms_Å": ["HCOO: O143–Zn129 2.11, O143–Zn134 2.15, O145–Zn131 1.95", "HCOO: O147–Zn130 2.06, O147–Zn133 2.19, O149–Zn131 1.94"], "rise_from_its_starting_place_Å": 1.52, "bader_charges_e": {"Zn131": 1.39, "O143": -1.27, "O145": -1.23, "O147": -1.28, "O149": -1.23, "sum over the ligands": -1.35}, "gap_eV": {"r²SCAN+rVV10": 1.84, "HSE06-D3(BJ)": 3.13}, "band_edges_from_the_vacuum_eV": {"r²SCAN+rVV10": {"highest_filled": -6.83, "lowest_empty": -4.99}, "HSE06-D3(BJ)": {"highest_filled": -7.73, "lowest_empty": -4.59}}, "dipole_e_Å": 0.82, "positions_Å": "O126 -0.79 9.94 17.12; Zn129 -4.37 8.44 17.38; Zn130 3.59 11.07 17.30; Zn131 -0.30 9.61 18.99; Zn133 2.17 8.40 17.44; Zn134 -2.50 10.93 17.33; F142 0.64 7.97 18.55; O143 -3.47 9.70 18.80; C144 -2.98 9.22 19.88; O145 -1.78 9.24 20.20; H146 -3.69 8.74 20.57; O147 2.72 10.00 18.83; C148 2.17 10.65 19.77; O149 0.96 10.63 20.05; H150 2.82 11.30 20.38"}, {"state": "HCOOH", "formula": "CH₂O₂", "bonded_neighbours_Å": {"H1": "O2 0.97"}, "bader_charges_e": {"H1": 0.59, "O4": -1.21}}, {"state": "HF", "formula": "HF", "bonded_neighbours_Å": {"H1": "F2 0.92"}, "bader_charges_e": {"H1": 0.72, "F2": -0.72}}, {"state": "the surface without its Zn atom and 2 F", "formula": "Zn₆₃O₄₈F₃₀", "other_starts_relaxed_by_dft_lie_higher_by_eV": [0.12, 0.54, 0.57], "bonded_neighbours_Å": {"F141": "Zn113 2.04, Zn101 2.05, Zn132 2.16", "F122": "Zn110 1.92, Zn115 1.98", "Zn113": "O126 1.84, O97 1.94, F124 1.99, F141 2.04", "Zn112": "O127 1.84, O95 1.94, F124 1.99, F106 2.04", "Zn101": "O99 1.93, O79 1.94, O76 1.96, F141 2.05", "Zn135": "O128 1.86, O120 1.96, F139 1.93, F106 2.23", "Zn91": "O78 1.94, O96 1.94, O76 1.95, F106 2.04", "O117": "Zn90 1.93, Zn109 1.94, Zn132 1.97, Zn130 2.05"}, "gap_eV": {"r²SCAN+rVV10": 1.8, "HSE06-D3(BJ)": 3.09}, "dipole_e_Å": 0.03, "positions_Å": "Zn91 -0.54 4.08 14.19; Zn101 1.22 6.85 14.25; Zn112 -2.98 5.39 16.13; Zn113 -1.09 8.41 16.19; O117 2.30 10.07 16.04; F122 2.46 4.15 17.10; Zn135 -1.55 2.36 17.23; F141 0.70 7.43 16.14"}, {"state": "Zn(HCOO)₂", "formula": "ZnC₂H₂O₄", "bonded_neighbours_Å": {"Zn1": "O8 2.02, O4 2.02, O6 2.02, O2 2.02, C3 2.31, C7 2.31"}, "bader_charges_e": {"Zn1": 1.33, "O2": -1.22, "O4": -1.22, "O6": -1.22, "O8": -1.22}, "homo_lumo_gap_eV": {"r²SCAN+rVV10": 6.13, "HSE06-D3(BJ)": 7.55}, "positions_Å": "Zn1 9.50 7.94 8.17; O2 10.70 7.51 6.61; C3 11.66 7.86 7.35; O4 11.46 8.25 8.53; H5 12.68 7.82 6.95; O6 8.02 6.97 9.14; C7 7.34 8.02 9.00; O8 7.82 9.03 8.42; H9 6.32 8.06 9.39"}, {"state": "ZnF₂", "formula": "ZnF₂", "bonded_neighbours_Å": {"Zn1": "F3 1.71, F2 1.71"}, "bader_charges_e": {"Zn1": 1.36, "F3": -0.68}}]}, "run_times": ["r²SCAN+rVV10 relaxation in our DFT code, with the learned potential PET-MAD choosing the steps, 22 runs (141 to 150 atoms): 41 to 266 s each on 16 vCPUs (AMD EPYC, AMD EPYC 9755, Intel Xeon, Intel Xeon 6975P-C, Intel Xeon Platinum 8488C).", "r²SCAN+rVV10 single point in our DFT code, with a search for lower electronic states, 22 runs (141 to 150 atoms): 67 to 362 s each on 16 vCPUs (AMD EPYC, AMD EPYC 9755, Intel Xeon, Intel Xeon 6975P-C, Intel Xeon Platinum 8488C).", "search for low forms with the learned potential PET-MAD and D3(BJ), 8 runs (141 to 150 atoms): 1,259 to 4,819 s each on 16 vCPUs (AMD EPYC, Intel Xeon).", "search for low forms with the learned potential PET-MAD and D3(BJ) (144 atoms): 1,918 s on 32 vCPUs (AMD EPYC).", "rev-vdW-DF2 single point in our DFT code, with a search for lower electronic states, 5 runs (141 to 150 atoms): 48 to 138 s each on 16 vCPUs (AMD EPYC, AMD EPYC 9755, Intel Xeon 6975P-C).", "RPBE single point in our DFT code, with a search for lower electronic states, 5 runs (141 to 150 atoms): 33 to 118 s each on 16 vCPUs (AMD EPYC, AMD EPYC 9755, AMD EPYC 9R45).", "HSE06-D3(BJ) single point in our DFT code, with a search for lower electronic states (144 atoms): 15 s on one H200.", "ωB97M-V single point in our DFT code, with a search for lower electronic states (144 atoms): 29 s on one H200.", "HSE06-D3(BJ) single point in our DFT code, with a search for lower electronic states, 2 runs (147 to 150 atoms): 19 to 20 s each on one H100.", "ωB97M-V single point in our DFT code, with a search for lower electronic states, 2 runs (147 to 150 atoms): 41 to 45 s each on one H100.", "search for a molecule's low forms with the learned potential OrbMol-v2, 4 runs (2 to 9 atoms): 10 to 30 s each on 8 vCPUs (AMD EPYC).", "r²SCAN+rVV10 relaxation of a molecule in our DFT code, with the learned potential OrbMol-v2 choosing the steps, 4 runs (2 to 9 atoms): 12 to 22 s each on 16 vCPUs (AMD EPYC).", "r²SCAN+rVV10 single point of a molecule in our DFT code, with a search for lower electronic states, 4 runs (2 to 9 atoms): 30 to 52 s each on 8 vCPUs (AMD EPYC).", "rev-vdW-DF2 single point of a molecule in our DFT code, with a search for lower electronic states, 4 runs (2 to 9 atoms): 16 to 28 s each on 8 vCPUs (AMD EPYC).", "RPBE single point of a molecule in our DFT code, with a search for lower electronic states, 4 runs (2 to 9 atoms): 9 to 18 s each on 8 vCPUs (AMD EPYC).", "HSE06-D3(BJ) single point of a molecule in our DFT code, with a search for lower electronic states, 3 runs (2 to 5 atoms): 19 to 28 s each on 8 vCPUs (AMD EPYC).", "ωB97M-V single point of a molecule in our DFT code, with a search for lower electronic states, 3 runs (2 to 5 atoms): 60 to 72 s each on 8 vCPUs (AMD EPYC).", "HSE06-D3(BJ) single point in our DFT code, with a search for lower electronic states, 2 runs (141 atoms): 345 to 509 s each on 16 vCPUs (AMD EPYC, Intel Xeon).", "ωB97M-V single point in our DFT code, with a search for lower electronic states, 2 runs (141 atoms): 937 to 1,202 s each on 16 vCPUs (AMD EPYC).", "HSE06-D3(BJ) single point of a molecule in our DFT code, with a search for lower electronic states (9 atoms): 21 s on one H200.", "ωB97M-V single point of a molecule in our DFT code, with a search for lower electronic states (9 atoms): 25 s on one H100."]}